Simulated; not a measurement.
{"formula": "Sr7Pd4O15", "space_group": "Pc", "property": "relaxed structure and formation energy", "method": {"name": "r²SCAN", "program": "dft", "known_error": "On oxides and halides in our tests, it missed measured formation enthalpies by 0.07 eV per atom and volumes by 1% on average. Its competing phases and elements may have used any of our builds. Put on one zero, their energies agreed within 0.13 meV per atom in nine of ten, but about one magnetic run in fifty ended in another state."}, "notes": ["A learned potential took the relaxation's first steps, and DFT finished it. No distortion of lower symmetry was looked for, except any that an order of spins or orbitals brings, so the crystal may be unstable against one.", "The hull is built from a list of measured and predicted phases of these elements, in the same method. Most of those were relaxed by a learned potential and then loosely by DFT, which in a few left the potential's cell as it was.", "In our tests the cohesive energies of 22 transition metals missed by 0.4 eV per atom on average, and a compound carries its elements' errors in proportion.", "A label such as Sr1 counts that element's sites, in the structure's order.", "The formation energy is relative to fcc Sr (ferromagnetic in r²SCAN, unlike the real metal; the moments lower that metal by about 8 meV per Sr atom), fcc Pd (ferromagnetic in r²SCAN, unlike the real metal; the moments lower that metal by about 10 meV per Pd atom) and O₂ molecules.", "Our list of phases has no other structure of this formula, so none was compared.", "In our tests on compounds of Rh, Ir, Pd, Pt or Au with oxygen or a halogen, the gap in r²SCAN was typically 30 to 50% narrower than HSE06's, which may itself be too wide."], "structure": {"cell": {"a": 6.88, "b": 9.805, "c": 10.871, "beta": 92.24}, "sites": [["Sr", "2a", 0, 0.0562, 0], ["Sr", "2a", 0.0111, 0.4415, 0.9428], ["Sr", "2a", 0.1653, 0.258, 0.2752], ["Sr", "2a", 0.3626, 0.3993, 0.6648], ["Sr", "2a", 0.5031, 0.2394, 0.9641], ["Sr", "2a", 0.6447, 0.1092, 0.2737], ["Sr", "2a", 0.8444, 0.2365, 0.671], ["Pd", "2a", 0.2261, 0.0738, 0.7496], ["Pd", "2a", 0.4204, 0.0945, 0.5415], ["Pd", "2a", 0.5859, 0.4198, 0.3974], ["Pd", "2a", 0.7801, 0.4259, 0.1881], ["O", "2a", 0.0522, 0.4898, 0.1812], ["O", "2a", 0.1435, 0.2269, 0.8523], ["O", "2a", 0.1581, 0.1696, 0.5935], ["O", "2a", 0.2956, 0.0545, 0.3817], ["O", "2a", 0.3294, 0.0798, 0.1281], ["O", "2a", 0.3583, 0.47, 0.9362], ["O", "2a", 0.4268, 0.2735, 0.4606], ["O", "2a", 0.4991, 0.3635, 0.2199], ["O", "2a", 0.5036, 0.1503, 0.7211], ["O", "2a", 0.6733, 0.0205, 0.4973], ["O", "2a", 0.7051, 0.4187, 0.8101], ["O", "2a", 0.716, 0.4375, 0.5596], ["O", "2a", 0.8376, 0.2679, 0.0805], ["O", "2a", 0.8377, 0.3219, 0.3456], ["O", "2a", 0.9617, 0.0038, 0.2546]], "relaxed_in": "r²SCAN", "before_relaxation": {"source": "a guess, made by putting other elements into another crystal's structure, and relaxing or resizing it with learned potentials", "space_group": "Pc", "cell": {"a": 6.894, "b": 9.803, "c": 10.884, "beta": 92.08}, "sites": [["Sr", "2a", 0, 0.0564, 0], ["Sr", "2a", 0.0068, 0.4407, 0.9413], ["Sr", "2a", 0.1644, 0.2589, 0.2771], ["Sr", "2a", 0.3604, 0.3986, 0.6604], ["Sr", "2a", 0.5009, 0.2396, 0.9613], ["Sr", "2a", 0.6419, 0.1099, 0.2733], ["Sr", "2a", 0.8435, 0.2356, 0.671], ["Pd", "2a", 0.2244, 0.0735, 0.7476], ["Pd", "2a", 0.4196, 0.0925, 0.5405], ["Pd", "2a", 0.583, 0.4206, 0.3958], ["Pd", "2a", 0.7775, 0.4273, 0.1867], ["O", "2a", 0.0497, 0.4904, 0.1792], ["O", "2a", 0.1377, 0.226, 0.8501], ["O", "2a", 0.155, 0.1692, 0.5921], ["O", "2a", 0.2947, 0.053, 0.3803], ["O", "2a", 0.3286, 0.0807, 0.1272], ["O", "2a", 0.3545, 0.4707, 0.9355], ["O", "2a", 0.4266, 0.2716, 0.4574], ["O", "2a", 0.4972, 0.3652, 0.2181], ["O", "2a", 0.5014, 0.1501, 0.7193], ["O", "2a", 0.6705, 0.0174, 0.4959], ["O", "2a", 0.7015, 0.4166, 0.81], ["O", "2a", 0.7126, 0.4366, 0.5581], ["O", "2a", 0.8344, 0.2699, 0.0793], ["O", "2a", 0.8354, 0.3232, 0.3434], ["O", "2a", 0.9611, 0.0061, 0.252]]}}, "values": {"formation_energy_eV_per_atom": -1.985, "energy_above_hull_meV_per_atom": 0, "cohesive_energy_eV_per_atom": 4.74, "band_gap_eV": 1.44, "gap_is_direct": false, "least_direct_gap_eV": 1.47, "density_g_per_cm3": 5.8, "volume_Å3_per_atom": 14.09, "magnetic_order": "none", "dimensions_of_bonding": 3, "is_polar": true, "nearest_neighbours_Å": {"Pd–O": 1.95, "Sr–O": 2.37}, "neighbours": {"Sr1 and Sr2": "8 O at 2.37 to 2.95 Å", "Sr3 and Sr7": "8 O at 2.44 to 3.04 Å [more O from 3.43 Å]", "Sr4": "10 O at 2.41 to 3.09 Å", "Sr5": "8 O at 2.49 to 3.04 Å [1 more O at 3.32 Å]", "Sr6": "9 O at 2.43 to 3.04 Å [1 more O at 3.28 Å]", "Pd1, Pd2, Pd3 and Pd4": "6 O at 1.95 to 2.14 Å [PdO₆ octahedron, angles 78 to 104°]", "O1, O2 and O15": "1 Pd at 1.97 to 1.98 Å and 5 Sr at 2.41 to 3.09 Å", "O3 and O14": "2 Pd at 1.98 to 2.08 Å (82 to 83° apart) and 3 Sr at 2.44 to 2.80 Å", "O4 and O12": "2 Pd at 1.95 to 1.97 Å (141 to 151° apart) and 3 Sr at 2.46 to 2.77 Å", "O5, O9 and O11": "2 Pd at 2.04 to 2.14 Å (79 to 81° apart) and 4 Sr at 2.51 to 2.83 Å", "O6": "1 Pd at 1.96 Å and 4 Sr (2 at 2.41 to 2.49 and 2 at 2.79 to 3.03 Å)", "O7": "2 Pd at 1.95 and 1.96 Å (147° apart) and 3 Sr (1 at 2.59, 1 at 2.65 and 1 at 3.04 Å)", "O8": "2 Pd at 2.07 Å (81° apart) and 4 Sr at 2.57 to 3.04 Å", "O10": "1 Pd at 1.96 Å and 4 Sr at 2.37 to 3.04 Å", "O13": "1 Pd at 1.99 Å and 5 Sr (3 at 2.53 to 2.60 and 2 at 2.97 to 3.03 Å)"}, "shortest_distances_of_other_pairs_Å": {"Pd–Pd": 2.68, "Sr–Pd": 3.16, "Sr–Sr": 3.6}, "lowest_mixture_of_other_formulas": [{"formula": "Sr4Pd3O10", "space_group": "P2_1/c", "share_of_atoms": 0.736, "formation_energy_eV_per_atom": -1.8, "structure_is_by_analogy": true}, {"formula": "Sr4PdO6", "space_group": "R-3c", "share_of_atoms": 0.264, "formation_energy_eV_per_atom": -2.442, "structure_is_from": "the Materials Project"}], "energy_above_that_mixture_meV_per_atom": -15}, "notes_on_the_results": {"notes": ["Through its 8 to 10 O, each Sr shares faces with 2 to 4 Sr and 0 to 5 Pd, edges with 3 to 8 Sr and 0 to 4 Pd, and corners with 3 to 10 Sr and 1 to 4 Pd. Through their 6 O, Pd1 and Pd4 each share faces with 6 Sr and 1 Pd, an edge with 1 Sr, and corners with 4 Sr and 1 Pd (Pd–O–Pd 141 to 151°). Through its 6 O, Pd2 shares faces with 3 Sr and 1 Pd, edges with 4 Sr, and corners with 4 Sr and 2 Pd (Pd–O–Pd 147 to 151°). Through its 6 O, Pd3 shares faces with 4 Sr and 1 Pd, edges with 2 Sr, and corners with 5 Sr and 2 Pd (Pd–O–Pd 141 to 147°).", "The relaxed crystal is itself among the listed phases, one built by analogy with a form of Sr₇Mn₄O₁₅.", "No moments survive from a start with parallel spins.", "The band gap is indirect, from the zone-boundary point k = (0.5, 0.5, 0) to Γ. The least direct gap lies at Γ. Here k is in the reciprocal axes of the conventional cell."]}, "run_times": {"relaxation_and_ground_state": ["The learned potential PET-MAD, first guess at the structure, which DFT may not use (52 atoms): 22 s on 4 vCPUs (AMD EPYC).", "r²SCAN single point, 2 runs (52 atoms): 25 s (16 k-points, spin-polarised) and 47 s (60 k-points) on 16 vCPUs (AMD EPYC).", "r²SCAN relaxation (52 atoms, 16 k-points, 7 steps): 26 s on 16 vCPUs (AMD EPYC).", "r²SCAN single point with band energies, 2 runs (52 atoms, 16 k-points): 38 s (bands at 19 k-points) and 57 s (bands at 60 k-points) on 16 vCPUs (AMD EPYC).", "Together these used 53 vCPU-minutes."]}}